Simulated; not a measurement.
{"material": "VSi₂ on β-Ga₂O₃(001)", "family": "contacts to zinc oxide and gallium oxide", "design": {"semiconductor": "beta-Ga2O3", "face": "(001)", "contact": "VSi2"}, "name": "VSi₂ on β-Ga₂O₃(001)", "semiconductor": "beta-Ga2O3", "semiconductor_face": "(001)", "contact": "VSi2", "contact_structure": "CrSi₂ type", "contact_space_group": "P6_222", "spin": "none, so any magnetic order is left out", "terminating_element": null, "segregated_element": null, "method": "Periodic cells of alternating semiconductor and contact, each with two interfaces and its own orientation of the contact, which takes the strain. The learned potential PET-MAD chose each cell's endings and arrangement. The DFT code then relaxed all but the semiconductor's middle in r²SCAN (PAW, 480 eV). A barrier joins r²SCAN's Fermi level to the bulk's HSE06 band edges through the electrostatic potential in that middle. It and the interface energy are means of the cell's two interfaces. The interface energy is against the bulk semiconductor and the strained contact, whose strain energy is the learned potential's, at the chemical potentials given, which are in the middle of any range that is left free, and against the pure element for any added atoms. That with no reservoir has each cell at the potentials that favour it least, of those that the two crystals allow. A relaxation has settled once its forces are under 0.12 eV/Å and the next step promises under 0.03 eV, or once they are under 0.35 eV/Å and two steps have gained under 0.03 eV.", "check_against_measurements": {"summary": "This method failed its comparison with measurements on such contacts. Against published electron barriers of 28 contacts on ZnO and β-Ga₂O₃, it was 0.57 eV off (root mean square), and 0.28 eV too low on average. The difference between two contacts was 0.75 eV off, which is worse than the 0.25 eV of predicting none, as it makes barriers vary with the metal far more than measured ones do. Compounds and interface energies are unchecked. That comparison came before the search was made to favour stoichiometric faces, and a rerun of most of its cases was still worse than predicting none. The calculated gaps of ZnO and β-Ga₂O₃ are only 2.50 and 4.19 eV, against a measured 3.35 (as quoted in Allen's thesis, University of Canterbury, 2008) and 4.88 (as quoted by Mock et al., Physical Review B 96, 245205, 2017), so hole barriers are probably too low. So these values are this method's, and aren't known to be a real contact's.", "properties": {}}, "notes": ["with one cell, the barrier is that of the arrangement found, and another search could give a different one", "every interface is clean and at 0 K; the search lets the outer 3 to 4 Å of each crystal mix, which for a reactive metal can take up most or all of the contact, as that may be only 11 Å thick", "the search is short and can miss the lowest arrangement, and the barriers have no image lowering or band bending", "the k-mesh is shifted to leave out the zone's centre, so states at a band's very edge aren't sampled; a negative barrier means that the Fermi level lies in the band, and its size is rough", "in choosing the cells, any more or less O than a stoichiometric face has was priced at whichever end of the semiconductor's range of chemical potentials favours it least"], "caution": "Some of these results are doubtful; see the notes after them.", "electron_barrier_eV": 0.22, "hole_barrier_eV": 3.97, "hse06_band_gap_eV": 4.19, "interface_energy_J_per_m2": 1.75, "interface_energy_with_no_reservoir_J_per_m2": 2.15, "values_are": "means over the cells", "cells_without_a_result": 0, "barrier_standard_error_eV": 0.27, "barrier_standard_error_is": "from the 0.27 eV by which such a contact's cells usually scatter", "chemical_potentials_against_the_elements_eV": {"Ga": -2.61, "O": -1.74, "V": -0.7, "Si": -0.35}, "cells": [{"contact_face": "(10-10)", "contact_strains_percent": [0.6, -3.1], "area_angstrom2": 55.9, "formula": "Ga48O72Si36V22", "electron_barrier_eV": 0.22, "hole_barrier_eV": 3.97, "interface_energy_J_per_m2": 1.75, "k_mesh": [4, 4, 1], "largest_force_eV_per_angstrom": 0.07, "relaxation_settled": true, "thickest_mixed_layer_angstrom": 0.0, "contact_atoms": 58, "contact_atoms_over_3.6_angstrom_from_the_semiconductors": 38, "structure_from_the_learned_potential": {"lattice_angstrom": [[4.557, 6.128, 0.0], [-4.557, 6.128, 0.0], [1.526, -3.486, 36.08]], "species": ["Si", "Si", "Si", "Si", "Si", "Si", "V", "V", "Si", "Si", "Si", "Si", "Si", "Si", "V", "V", "V", "V", "O", "O", "O", "Ga", "Ga", "Ga", "O", "O", "O", "Ga", "Ga", "Ga", "O", "O", "O", "O", "O", "O", "Ga", "Ga", "Ga", "O", "O", "O", "Ga", "Ga", "Ga", "O", "O", "O", "O", "O", "O", "Ga", "Ga", "Ga", "O", "O", "O", "Ga", "Ga", "Ga", "O", "O", "O", "O", "O", "O", "Ga", "Ga", "Ga", "O", "O", "O", "Ga", "Ga", "Ga", "O", "O", "O", "O", "O", "O", "Ga", "Ga", "Ga", "O", "O", "O", "Ga", "Ga", "Ga", "O", "O", "O", "O", "O", "O", "Ga", "Ga", "Ga", "O", "O", "O", "Ga", "Ga", "Ga", "O", "O", "O", "O", "O", "O", "Ga", "Ga", "Ga", "O", "O", "O", "Ga", "Ga", "Ga", "O", "O", "O", "O", "O", "O", "Ga", "Ga", "Ga", "O", "O", "O", "Ga", "Ga", "Ga", "O", "O", "O", "V", "V", "V", "V", "Si", "Si", "Si", "Si", "Si", "Si", "V", "V", "Si", "Si", "Si", "Si", "Si", "Si", "V", "V", "V", "V", "Si", "Si", "Si", "Si", "Si", "Si", "V", "V", "Si", "Si", "Si", "Si", "Si", "Si", "V", "V", "V", "V"], "cartesian_positions_angstrom": [[-0.528, 9.542, -15.39], [-0.539, 3.424, -15.379], [2.913, 5.464, -14.758], [0.575, 1.366, -14.747], [0.585, 7.487, -14.751], [-1.656, 5.482, -14.734], [1.742, 9.552, -14.161], [1.747, 3.404, -14.085], [0.609, 5.409, -13.464], [-1.628, 7.558, -13.46], [-3.973, 5.449, -13.433], [2.876, 7.516, -13.398], [-0.641, 3.451, -12.821], [-0.423, 9.552, -12.747], [2.843, 5.428, -12.195], [0.533, 7.371, -12.199], [0.718, 1.358, -12.183], [-1.659, 5.599, -12.16], [-2.983, 6.352, -10.758], [-0.162, 6.351, -10.737], [3.054, 6.209, -10.571], [1.621, 3.542, -10.398], [-1.471, 3.485, -10.376], [-0.061, 9.54, -10.263], [1.519, 8.441, -10.196], [0.062, 2.308, -10.15], [-1.549, 8.558, -9.744], [0.022, 0.476, -9.404], [1.516, 6.614, -9.396], [-1.547, 6.687, -9.396], [0.051, 10.816, -8.88], [-1.523, 4.683, -8.87], [1.474, 4.717, -8.848], [0.004, 6.779, -8.12], [-3.048, 6.752, -8.1], [3.05, 6.756, -8.098], [-0.005, 4.814, -7.455], [-3.027, 4.804, -7.443], [3.026, 4.826, -7.412], [1.521, 9.022, -7.22], [0.0, 2.904, -7.212], [-1.52, 9.068, -7.088], [-3.041, 8.099, -6.781], [3.043, 8.094, -6.78], [0.0, 8.095, -6.774], [-1.516, 5.169, -6.294], [0.008, 11.302, -6.293], [1.505, 5.194, -6.283], [3.038, 7.611, -5.038], [0.004, 7.601, -5.034], [-3.044, 7.6, -5.038], [-1.519, 4.751, -4.484], [0.0, 10.878, -4.484], [1.519, 4.751, -4.484], [-1.519, 9.885, -4.196], [0.0, 3.757, -4.196], [1.519, 9.885, -4.196], [-1.519, 7.976, -3.866], [0.0, 1.848, -3.866], [1.519, 7.976, -3.866], [-1.519, 6.085, -3.178], [0.0, 12.213, -3.178], [1.519, 6.085, -3.178], [3.038, 8.141, -2.462], [0.0, 8.141, -2.462], [-3.038, 8.141, -2.462], [3.038, 6.251, -1.775], [0.0, 6.251, -1.775], [-3.038, 6.251, -1.775], [3.038, 4.341, -1.445], [0.0, 4.341, -1.445], [-3.038, 4.341, -1.445], [-1.519, 3.348, -1.156], [0.0, 9.476, -1.156], [1.519, 3.348, -1.156], [-1.519, 6.604, -0.616], [0.0, 0.476, -0.616], [1.519, 6.604, -0.616], [-1.519, 2.88, 0.616], [0.0, 9.008, 0.616], [1.519, 2.88, 0.616], [-1.519, 6.136, 1.156], [0.0, 0.008, 1.156], [1.519, 6.136, 1.156], [3.038, 5.143, 1.445], [0.0, 5.143, 1.445], [-3.038, 5.143, 1.445], [-1.519, 9.361, 1.775], [0.0, 3.233, 1.775], [1.519, 9.361, 1.775], [-1.519, 7.471, 2.462], [0.0, 1.343, 2.462], [1.519, 7.471, 2.462], [-1.519, 3.399, 3.178], [0.0, 9.527, 3.178], [1.519, 3.399, 3.178], [3.038, 7.636, 3.866], [0.0, 7.636, 3.866], [-3.038, 7.636, 3.866], [3.038, 5.727, 4.196], [0.0, 5.727, 4.196], [-3.038, 5.727, 4.196], [-1.519, 4.734, 4.484], [0.0, 10.861, 4.484], [1.519, 4.734, 4.484], [-1.523, 8.013, 5.038], [0.0, 1.873, 5.039], [1.524, 8.012, 5.035], [-1.533, 4.289, 6.282], [0.004, 10.443, 6.294], [1.528, 4.312, 6.294], [1.522, 7.516, 6.774], [0.006, 1.39, 6.78], [-1.519, 7.513, 6.78], [0.002, 6.542, 7.085], [-3.036, 6.58, 7.21], [3.042, 6.59, 7.22], [-0.012, 4.657, 7.413], [3.051, 4.679, 7.444], [-3.042, 4.669, 7.454], [0.013, 2.728, 8.096], [-1.528, 8.86, 8.098], [1.524, 8.833, 8.118], [-1.563, 4.766, 8.846], [-0.001, 10.927, 8.871], [1.574, 4.797, 8.883], [-0.026, 8.924, 9.397], [-1.522, 2.871, 9.396], [1.545, 2.88, 9.405], [-0.028, 7.05, 9.734], [-2.978, 7.172, 10.15], [3.041, 7.17, 10.2], [1.458, 6.075, 10.262], [0.047, 12.124, 10.377], [-1.415, 5.94, 10.395], [0.017, 3.273, 10.567], [1.359, 9.256, 10.741], [-1.462, 9.253, 10.757], [-0.129, 10.01, 12.156], [-2.307, 8.11, 12.182], [2.068, 8.226, 12.197], [-0.193, 4.052, 12.19], [1.101, 6.053, 12.75], [-3.661, 6.023, 12.822], [-0.155, 1.96, 13.395], [2.112, 4.027, 13.428], [-0.102, 8.048, 13.46], [-2.418, 4.066, 13.465], [-1.282, 6.073, 14.096], [3.268, 6.051, 14.159], [-0.126, 10.122, 14.735], [-2.456, 8.111, 14.747], [2.111, 8.117, 14.75], [-0.113, 4.012, 14.757], [-3.571, 6.053, 15.381], [0.998, 6.062, 15.393], [-2.42, 4.025, 16.079], [2.133, 4.019, 16.075], [-0.15, 8.092, 16.076], [-0.149, 1.967, 16.07], [-1.286, 6.061, 16.758], [3.271, 6.059, 16.759], [-0.168, 10.145, 17.394], [-0.171, 4.016, 17.396], [2.153, 8.101, 17.4], [-2.408, 8.101, 17.396], [-3.566, 6.058, 18.042], [0.992, 6.058, 18.042], [-0.172, 8.102, 18.683], [-0.169, 1.972, 18.684], [-2.404, 4.017, 18.685], [2.156, 4.016, 18.681], [3.27, 6.059, 19.322], [-1.288, 6.058, 19.324], [-0.148, 10.15, 20.012], [-0.151, 4.026, 20.005], [-2.422, 8.092, 20.004], [2.131, 8.099, 20.007]]}, "structure_relaxed_in_r2scan": {"lattice_angstrom": [[4.557, 6.128, 0.0], [-4.557, 6.128, 0.0], [1.519, -3.451, 36.123]], "species": ["Si", "Si", "Si", "Si", "Si", "Si", "V", "V", "Si", "Si", "Si", "Si", "Si", "Si", "V", "V", "V", "V", "O", "O", "O", "Ga", "Ga", "Ga", "O", "O", "O", "Ga", "Ga", "Ga", "O", "O", "O", "O", "O", "O", "Ga", "Ga", "Ga", "O", "O", "O", "Ga", "Ga", "Ga", "O", "O", "O", "O", "O", "O", "Ga", "Ga", "Ga", "O", "O", "O", "Ga", "Ga", "Ga", "O", "O", "O", "O", "O", "O", "Ga", "Ga", "Ga", "O", "O", "O", "Ga", "Ga", "Ga", "O", "O", "O", "O", "O", "O", "Ga", "Ga", "Ga", "O", "O", "O", "Ga", "Ga", "Ga", "O", "O", "O", "O", "O", "O", "Ga", "Ga", "Ga", "O", "O", "O", "Ga", "Ga", "Ga", "O", "O", "O", "O", "O", "O", "Ga", "Ga", "Ga", "O", "O", "O", "Ga", "Ga", "Ga", "O", "O", "O", "O", "O", "O", "Ga", "Ga", "Ga", "O", "O", "O", "Ga", "Ga", "Ga", "O", "O", "O", "V", "V", "V", "V", "Si", "Si", "Si", "Si", "Si", "Si", "V", "V", "Si", "Si", "Si", "Si", "Si", "Si", "V", "V", "V", "V", "Si", "Si", "Si", "Si", "Si", "Si", "V", "V", "Si", "Si", "Si", "Si", "Si", "Si", "V", "V", "V", "V"], "cartesian_positions_angstrom": [[-0.529, 9.518, -15.41], [-0.516, 3.408, -15.391], [2.927, 5.454, -14.764], [0.593, 1.337, -14.753], [0.586, 7.464, -14.75], [-1.643, 5.461, -14.742], [1.759, 9.532, -14.207], [1.758, 3.384, -14.09], [0.606, 5.388, -13.484], [-1.618, 7.538, -13.452], [-3.985, 5.411, -13.456], [2.889, 7.516, -13.411], [-0.571, 3.419, -12.854], [-0.413, 9.52, -12.771], [2.856, 5.442, -12.197], [0.561, 7.322, -12.168], [0.73, 1.282, -12.161], [-1.66, 5.562, -12.148], [-2.988, 6.334, -10.717], [-0.174, 6.341, -10.712], [3.064, 6.22, -10.54], [1.628, 3.584, -10.451], [-1.498, 3.484, -10.391], [-0.072, 9.548, -10.284], [1.499, 8.412, -10.178], [0.084, 2.31, -10.193], [-1.569, 8.57, -9.736], [0.024, 0.485, -9.415], [1.52, 6.609, -9.402], [-1.553, 6.705, -9.394], [0.038, 10.814, -8.844], [-1.526, 4.687, -8.823], [1.481, 4.729, -8.818], [-0.004, 6.788, -8.096], [-3.054, 6.764, -8.077], [3.055, 6.772, -8.074], [-0.01, 4.835, -7.46], [-3.026, 4.82, -7.449], [3.028, 4.84, -7.432], [1.52, 9.042, -7.157], [-0.003, 2.927, -7.157], [-1.521, 9.085, -7.045], [-3.041, 8.111, -6.783], [3.042, 8.101, -6.777], [-0.003, 8.105, -6.776], [-1.519, 5.188, -6.267], [0.007, 11.308, -6.274], [1.507, 5.203, -6.264], [3.039, 7.626, -5.019], [0.003, 7.618, -5.017], [-3.043, 7.62, -5.022], [-1.519, 4.751, -4.484], [0.0, 10.878, -4.484], [1.519, 4.751, -4.484], [-1.519, 9.885, -4.196], [0.0, 3.757, -4.196], [1.519, 9.885, -4.196], [-1.519, 7.976, -3.866], [0.0, 1.848, -3.866], [1.519, 7.976, -3.866], [-1.519, 6.085, -3.178], [0.0, 12.213, -3.178], [1.519, 6.085, -3.178], [3.038, 8.141, -2.462], [0.0, 8.141, -2.462], [-3.038, 8.141, -2.462], [3.038, 6.251, -1.775], [0.0, 6.251, -1.775], [-3.038, 6.251, -1.775], [3.038, 4.341, -1.445], [0.0, 4.341, -1.445], [-3.038, 4.341, -1.445], [-1.519, 3.348, -1.156], [0.0, 9.476, -1.156], [1.519, 3.348, -1.156], [-1.519, 6.604, -0.616], [0.0, 0.476, -0.616], [1.519, 6.604, -0.616], [-1.519, 2.88, 0.616], [0.0, 9.008, 0.616], [1.519, 2.88, 0.616], [-1.519, 6.136, 1.156], [0.0, 0.008, 1.156], [1.519, 6.136, 1.156], [3.038, 5.143, 1.445], [0.0, 5.143, 1.445], [-3.038, 5.143, 1.445], [-1.519, 9.361, 1.775], [0.0, 3.233, 1.775], [1.519, 9.361, 1.775], [-1.519, 7.471, 2.462], [0.0, 1.343, 2.462], [1.519, 7.471, 2.462], [-1.519, 3.399, 3.178], [0.0, 9.527, 3.178], [1.519, 3.399, 3.178], [3.038, 7.636, 3.866], [0.0, 7.636, 3.866], [-3.038, 7.636, 3.866], [3.038, 5.727, 4.196], [0.0, 5.727, 4.196], [-3.038, 5.727, 4.196], [-1.519, 4.734, 4.484], [0.0, 10.861, 4.484], [1.519, 4.734, 4.484], [-1.524, 7.991, 5.022], [0.001, 1.857, 5.019], [1.522, 7.992, 5.018], [-1.531, 4.279, 6.263], [0.001, 10.421, 6.266], [1.526, 4.3, 6.273], [1.516, 7.503, 6.775], [0.004, 1.379, 6.776], [-1.522, 7.496, 6.782], [-0.002, 6.522, 7.045], [-3.041, 6.554, 7.157], [3.04, 6.566, 7.157], [-0.01, 4.64, 7.432], [3.051, 4.66, 7.448], [-3.049, 4.645, 7.459], [0.016, 2.707, 8.073], [-1.535, 8.844, 8.077], [1.515, 8.82, 8.095], [-1.557, 4.751, 8.818], [-0.007, 10.92, 8.823], [1.558, 4.792, 8.843], [-0.034, 8.901, 9.393], [-1.519, 2.87, 9.401], [1.543, 2.866, 9.414], [-0.049, 7.036, 9.736], [-2.956, 7.169, 10.191], [3.018, 7.194, 10.178], [1.447, 6.057, 10.283], [0.021, 12.122, 10.391], [-1.41, 5.895, 10.45], [0.025, 3.258, 10.538], [1.346, 9.264, 10.712], [-1.469, 9.271, 10.716], [-0.141, 10.04, 12.147], [-2.308, 8.193, 12.16], [2.08, 8.28, 12.166], [-0.182, 4.032, 12.196], [1.107, 6.082, 12.77], [-3.608, 6.055, 12.853], [-0.149, 1.957, 13.409], [2.092, 4.063, 13.455], [-0.099, 8.063, 13.451], [-2.432, 4.086, 13.483], [-1.279, 6.089, 14.089], [3.279, 6.069, 14.206], [-0.124, 10.14, 14.741], [-2.445, 8.136, 14.752], [2.106, 8.137, 14.748], [-0.111, 4.018, 14.763], [-3.554, 6.065, 15.39], [0.991, 6.083, 15.409], [-2.415, 4.035, 16.097], [2.151, 4.044, 16.081], [-0.152, 8.115, 16.09], [-0.15, 1.976, 16.082], [-1.282, 6.075, 16.784], [3.277, 6.075, 16.791], [-0.163, 10.157, 17.419], [-0.171, 4.028, 17.417], [2.163, 8.118, 17.42], [-2.394, 8.12, 17.414], [-3.556, 6.075, 18.061], [0.997, 6.075, 18.061], [-0.171, 8.121, 18.705], [-0.163, 1.992, 18.704], [-2.394, 4.03, 18.709], [2.163, 4.031, 18.702], [3.277, 6.075, 19.331], [-1.282, 6.075, 19.338], [-0.15, 10.174, 20.04], [-0.152, 4.035, 20.032], [-2.414, 8.114, 20.026], [2.151, 8.106, 20.042]]}}], "notes_on_the_results": {"notes": ["at electron barriers under 0.31 eV the Fermi level is inside r²SCAN's own conduction band, whose electrons may hold the barrier up", "the search could add or remove atoms at the chemical potentials given, as if from a reservoir, and the interface energy includes what that gained; had the two crystals been their only source, with pure elements left over, the same cells would give 2.15 J/m², or less if those elements reacted in turn", "the valence edge is the highest level on the k-mesh, without spin–orbit coupling, so the gap and the hole barrier may be a little over this method's converged values"]}, "run_times": ["structure search with the learned potential PET-MAD (178 atoms): 1,243 s on 16 vCPUs (AMD EPYC).", "r²SCAN relaxation (178 atoms): 577 s on 16 vCPUs (AMD EPYC).", "r²SCAN single point (178 atoms): 1,584 s on 16 vCPUs (AMD EPYC)."]}